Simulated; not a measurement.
{"formula": "Ni2Pd", "space_group": "Pnma", "property": "orbital make-up of the electronic states", "method": {"name": "r²SCAN, with Löwdin's projections of the states", "program": "our DFT code", "known_error": "In our tests on 61 crystals, our DFT code and VASP agreed within 0.05 eV on a centre and 1 point on a share nine times in ten, but another choice of orbitals often changes a share by 10 to 60% of itself, and typically moves a centre by 0.1 eV, or by 0.3 for an early metal's d and 0.7 for a metal's p."}, "notes": ["Our DFT code projects the states on free atoms' orbitals, made orthogonal by Löwdin's method, and our own script averages over energy, so counts and shares are approximate.", "A shell's centre is the mean energy of the middle 80% of its filled states, over all its element's atoms, and its marks are the means around their 10% and 90% points. Its count includes its share of the bonds, so a formally empty shell has one too.", "Energies are from the Fermi level, and states are counted down to −12 eV. A shell may have gaps between its marks, so its centre is a mean and needn't be a level. Weight in a distant band can pull a mark far out, and the centre too.", "Densities of states are of both spins, and are converged to about 5%, except beside narrow peaks and in dips. Those at the Fermi level are averaged over about 0.1 eV, so beside a steep edge they take in its tail.", "The rest of the states lies in shells that aren't named, such as most elements' outer s, or in no orbital, as between the atoms. Most metals' empty p shells aren't projected on, so their neighbours' counts and shares take in part of that weight.", "The remaining notes are on the crystal's structure and ground state.", "r²SCAN can give a metal moments that are too large, or that the real one lacks, and can choose the wrong order."], "caution": "The crystal's structure or ground state is in some doubt; see the notes after the results.", "structure": {"cell": {"a": 4.507, "b": 4.226, "c": 7.668}, "sites": [["Ni", "4c", 0.1456, 0.25, 0.0079], ["Ni", "4c", 0.1843, 0.25, 0.325], ["Pd", "4c", 0.146, 0.25, 0.6544]], "relaxed_in": "r²SCAN", "starting_structure": "a calculated one from the Alexandria database"}, "values": {"filled_shells": {"Ni 3d": {"electrons_per_atom": 8.8, "centre_eV": -2.06, "lower_mark_eV": -4.2, "upper_mark_eV": -0.6}, "Pd 4d": {"electrons_per_atom": 9.3, "centre_eV": -3.4, "lower_mark_eV": -5.2, "upper_mark_eV": -1.0}}, "states_at_the_fermi_level_per_eV_per_atom": 1.04, "mean_states_per_eV_per_atom_in_ranges_from_the_fermi_level": {"−1.5 to 0 eV": 1.9, "−0.3 to 0 eV": 1.32, "0 to 0.3 eV": 1.08, "0 to 1.5 eV": 0.63}, "shares_at_the_fermi_level_percent": {"Ni 3d": 73, "Pd 4d": 18, "the rest": 9}, "states_at_the_fermi_level_per_eV_per_atom_of_its_element": {"Ni 3d": 1.13, "Pd 4d": 0.56}}, "ground_state": {"method": "r²SCAN", "program": "our DFT code", "energy_above_hull_meV_per_atom": 77, "magnetic_order": "ferromagnetic"}, "notes_on_the_results": {"notes": ["Within 1.5 eV of the Fermi level the density of states, per eV and atom and averaged over about 0.1 eV, is highest (2.81) at −1.10 eV. Within 1.5 eV of the Fermi level it is lowest (0.29) at the upper end of that range.", "The remaining notes are on the crystal's structure and ground state.", "Another structure of this formula, one from Alexandria in space group I4/mmm, lies 30 meV per atom below the crystal."]}, "run_times": {"this_property": ["Our DFT code, r²SCAN single point with density of states (12 atoms, 360 k-points, 2,160-point k-mesh for the density of states, spin-polarised): 1.9 min on 16 vCPUs (Intel Xeon)."]}}